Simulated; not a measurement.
{"formula": "Mn2PdTe4", "space_group": "Fd-3m", "property": "electric field gradients and quadrupole couplings", "method": {"name": "r²SCAN+rVV10", "program": "dft", "known_error": "In our tests on 74 crystals, none a known magnet or with a U, 83 quadrupole couplings lay typically 10% from the measured ones, but small ones can be far off, and in four salts with nearly degenerate d orbitals Fe's Mössbauer splittings were mostly 1.6 to 3 times too large."}, "notes": ["The gradients are for atoms at rest. Vzz is the tensor's principal value of largest size. A coupling is the size of eQVzz/h, for the isotope's tabulated quadrupole moment Q (Stone, IAEA, INDC(NDS)-0833, 2021).", "Spin–orbit coupling is left out, which can move the gradients at and beside Te. In our tests it moved some heavy elements' by next to nothing, and Bi's in Bi₂Se₃ by over half.", "The gradients are those of the magnetic state, whose order, uneven filling of the orbitals or slight distortion can give a site a gradient or an asymmetry that the structure's symmetry forbids. Where it makes a site's atoms differ, the largest is given. An NQR line leaves out the hyperfine field of that order, which would split it.", "The remaining notes are on the crystal's structure and ground state.", "r²SCAN+rVV10 can give a metal moments that are too large, or that the real one lacks, and can choose the wrong order."], "caution": "Some of these results are doubtful; see the notes after them.", "values": {"sites": {"Mn": {"Vzz_1e21_V_per_m2": -0.44, "asymmetry": 0.0, "Vzz_axis": "along ⟨111⟩", "isotope": "55Mn", "quadrupole_coupling_size_MHz": 3.53, "highest_NQR_line_MHz": 1.06}, "Pd": {"Vzz_1e21_V_per_m2": 0.0}, "Te": {"Vzz_1e21_V_per_m2": 3.6, "asymmetry": 0.0}}}, "structure": {"origin_choice": 2, "cell": {"a": 11.283}, "sites": [["Mn", "16c", 0, 0, 0], ["Pd", "8b", 0.375, 0.375, 0.375], ["Te", "32e", 0.242, 0.242, 0.242]], "relaxed_in": "r²SCAN+rVV10", "starting_structure": "a calculated one from the Alexandria database"}, "ground_state": {"method": "r²SCAN+rVV10", "program": "dft", "energy_above_hull_meV_per_atom": 78, "magnetic_order": "ferrimagnetic"}, "notes_on_the_results": {"notes": ["Among the atoms of Mn, Vzz lies along 4 different directions.", "By Löwdin's projections, Mn's d orbitals hold 5.50 electrons, and dxy + dx²−y² − (dxz + dyz)/2 − dz² is −0.02, with z along the axis of Vzz. These counts move charge from anions to cations, so they compare only between sites with like neighbours, and to about 0.03 electron. A positive imbalance makes Vzz more positive, but uneven p orbitals, which aren't counted, often outweigh it.", "At Te, a coarser mesh of k-points may change the gradient by up to a quarter, or by 0.04 × 10²¹ V/m² where it is small.", "The remaining notes are on the crystal's structure and ground state.", "Another structure of this formula, one from Alexandria in space group C2/m, lies 28 meV per atom below the crystal."]}, "run_times": {"this_property": ["r²SCAN+rVV10 single point with electric field gradients, 2 runs (14 atoms, spin-polarised): 34 s (7×7×7 k-mesh) and 36 s (8×8×8 k-mesh) on 16 vCPUs (Intel Xeon).", "r²SCAN+rVV10 single point (14 atoms, 7×7×7 k-mesh, spin-polarised): 39 s on 16 vCPUs (Intel Xeon).", "Together these used 29 vCPU-minutes."]}}